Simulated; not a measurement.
{"formula": "La3Ni4Zn2", "space_group": "C2/m", "property": "relaxed structure and formation energy", "method": {"name": "r²SCAN", "program": "dft", "known_error": "On alloys and other crystals with few anions or none in our tests, it missed measured formation enthalpies by 0.05 eV per atom and volumes by 1.5% on average. Its competing phases and elements may have used any of our builds. Put on one zero, their energies agreed within 0.13 meV per atom in nine of ten, but about one magnetic run in fifty ended in another state."}, "notes": ["A learned potential took the relaxation's first steps, and DFT finished it. No distortion of lower symmetry was looked for, except any that an order of spins or orbitals brings, so the crystal may be unstable against one.", "The hull is built from a list of measured and predicted phases of these elements, in the same method. Most of those were relaxed by a learned potential and then loosely by DFT, which in a few left the potential's cell as it was.", "In our tests the cohesive energies of 22 transition metals missed by 0.4 eV per atom on average, and a compound carries its elements' errors in proportion.", "The states at the Fermi level are averaged over about 0.1 eV.", "A label such as La1 counts that element's sites, in the structure's order.", "The formation energy is relative to double hcp La, ferromagnetic fcc Ni and hcp Zn.", "Our list of phases has no other structure of this formula, so none was compared."], "values": {"formation_energy_eV_per_atom": -0.343, "energy_above_hull_meV_per_atom": 0, "cohesive_energy_eV_per_atom": 4.05, "band_gap_eV": 0.0, "states_at_fermi_level_per_eV_per_atom": 0.6, "unenhanced_sommerfeld_coefficient_mJ_per_K2_per_mol_of_atoms": 1.41, "density_g_per_cm3": 7.47, "volume_Å3_per_atom": 19.33, "magnetic_order": "none", "dimensions_of_bonding": 3, "is_polar": false, "nearest_neighbours_Å": {"Ni–Zn": 2.44, "La–Ni": 2.75}, "neighbours": {"La1": "8 Ni (2 at 2.75, 4 at 3.20 and 2 at 3.25 Å, the nearest two 180° apart), 6 Zn (2 at 3.41 and 4 at 3.42 Å) and 4 La at 3.87 Å", "La2": "6 Ni at 2.86 to 3.11 Å, 4 Zn (1 at 3.13, 2 at 3.31 and 1 at 3.40 Å) and 5 La (1 at 3.41, 2 at 3.66 and 2 at 3.87 Å)", "Ni1": "2 Zn at 2.56 Å, 2 Ni at 2.65 and 2.70 Å and 6 La at 2.89 to 3.25 Å", "Ni2": "3 Zn (2 at 2.44 and 1 at 2.49 Å), 3 Ni (2 at 2.59 and 1 at 2.65 Å) and 4 La (1 at 2.75, 1 at 2.86 and 2 at 3.20 Å)", "Zn": "5 Ni (2 at 2.44, 1 at 2.49 and 2 at 2.56 Å) and 7 La at 3.13 to 3.42 Å [icosahedron]"}, "lowest_mixture_of_other_formulas": [{"formula": "LaNi2Zn", "space_group": "R-3m", "share_of_atoms": 0.444, "formation_energy_eV_per_atom": -0.358, "structure_is_from": "OQMD"}, {"formula": "LaNi", "space_group": "Cmcm", "share_of_atoms": 0.333, "formation_energy_eV_per_atom": -0.264, "structure_is_from": "the Materials Project"}, {"formula": "LaNiZn2", "space_group": "Cmcm", "share_of_atoms": 0.222, "formation_energy_eV_per_atom": -0.406, "structure_is_by_analogy": true}], "energy_above_that_mixture_meV_per_atom": -5}, "structure": {"cell": {"a": 9.894, "b": 4.239, "c": 8.382, "beta": 98.22}, "sites": [["La", "2a", 0, 0, 0], ["La", "4i", 0.3756, 0, 0.6214], ["Ni", "4i", 0.0864, 0, 0.6402], ["Ni", "4i", 0.2582, 0, 0.9133], ["Zn", "4i", 0.3204, 0, 0.2119]], "relaxed_in": "r²SCAN", "before_relaxation": {"source": "a calculated one from the Open Quantum Materials Database", "space_group": "C2/m", "cell": {"a": 9.929, "b": 4.251, "c": 8.416, "beta": 98.12}, "sites": [["La", "2a", 0, 0, 0], ["La", "4i", 0.3748, 0, 0.6213], ["Ni", "4i", 0.0846, 0, 0.6376], ["Ni", "4i", 0.2618, 0, 0.9141], ["Zn", "4i", 0.3202, 0, 0.2145]]}}, "notes_on_the_results": {"notes": ["The relaxed crystal is itself among the listed phases, one from OQMD.", "No lower state came from starting with parallel or opposed spins."]}, "run_times": {"relaxation_and_ground_state": ["The learned potential PET-OMat, first guess at the structure, which DFT may not use (9 atoms): 11 s on 4 vCPUs (AMD EPYC).", "r²SCAN single point, 2 runs (9 atoms): 14 s (200 k-points, light settings) and 19 s (60 k-points, spin-polarised) on 4 vCPUs (AMD EPYC).", "r²SCAN single point, 9 runs: from 9 s (9 atoms, 200 k-points, spin-polarised, light settings) to 18 s (18 atoms, 100 k-points, spin-polarised, light settings) on 16 vCPUs (AMD EPYC), summing to 2.0 min.", "r²SCAN relaxation (9 atoms, 243 k-points, 5 steps): 14 s on 16 vCPUs (AMD EPYC).", "r²SCAN single point with band energies (9 atoms, 288 k-points, bands at 348 k-points): 18 s on 16 vCPUs (AMD EPYC).", "Together these used 44 vCPU-minutes."]}}